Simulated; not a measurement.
{"series": "Core levels after adsorption of AlMe3 on bare Al₂O₃", "what_changes": "its form and face", "about": "These values are gathered from the members' own records, and the series may have further members that aren't given here. A pair of members is compared in the methods that have both. The methods disagree on it if two put it in opposite orders, each by more than any stated margin, and it's otherwise too close to tell if one is within that margin. Signs are counted likewise. A percentage is null where the mean size is within the margin. Agreement between methods doesn't show that they're right.", "quantities": [{"quantity": "Al 2p3/2 binding energy from the clean face's vacuum level, in eV", "methods_and_checks": ["Plane-wave PAW DFT in VASP 6.6.1, as the difference of total energies with and without a core hole, corrected on a surface for the hole's periodic images. Each functional takes the same structure, which r²SCAN+rVV10 in our DFT code relaxed, mostly from a learned potential's proposal. Each element's binding energies are tied to one measured line, so the functionals' agreement on their size shows little, and it's their changes between members that test them. The runs have a frozen core, and on our test molecules r²SCAN's 2p shifts of Al, Si, P and S were on average 6 to 7% larger than all-electron PySCF's, by up to 0.6 eV, and some metals' were off by as large a share or more. A small shift whose initial- and final-state parts nearly cancel can be off by a larger one. A member with unlike atoms of an element gives the sort that its note names. Unless the quantity names an element, that atom can be of another element from one member to the next, as the one that binds comes first. Outside metals each face has its own zero, its vacuum level, so a change of binding energy between faces includes that of their potentials, and spectra wouldn't show it as it stands. Members can differ in their site and coverage, and their own records have the known errors."], "members": [{"member": "bare α-Al₂O₃(0001)", "note": "2p3/2 of Al in AlMe3, bonded to 3 C, and to 3 O of the surface; its sort is unchecked against measurements", "r²SCAN": 79.88, "HSE06": 79.82, "PBEsol": 79.63}, {"member": "bare amorphous Al₂O₃", "note": "2p3/2 of Al in AlMe3, bonded to 3 C, and to O of the surface; its sort is unchecked against measurements", "r²SCAN": 79.01, "HSE06": 78.98, "PBEsol": 78.88}], "agreement": {"margin": 0.1, "all methods": {"on_each_member's_sign": {"agree": 2, "disagree": 0}, "on_each_pair's_order": {"agree": 1, "disagree": 0}}, "HSE06 against r²SCAN": {"on_each_member's_sign": {"agree": 2, "disagree": 0}, "on_each_pair's_order": {"agree": 1, "disagree": 0}, "mean_difference": -0.045, "mean_absolute_difference_as_percent_of_the_mean_size": 0.1, "mean_absolute_difference_in_changes_between_members_as_percent_of_their_mean_size": 3.4}, "PBEsol against r²SCAN": {"on_each_member's_sign": {"agree": 2, "disagree": 0}, "on_each_pair's_order": {"agree": 1, "disagree": 0}, "mean_difference": -0.19, "mean_absolute_difference_as_percent_of_the_mean_size": 0.2, "mean_absolute_difference_in_changes_between_members_as_percent_of_their_mean_size": 13.8}}}, {"quantity": "shift from free AlMe3's Al bonded to 3 C, in eV", "methods_and_checks": ["Plane-wave PAW DFT in VASP 6.6.1, as the difference of total energies with and without a core hole, corrected on a surface for the hole's periodic images. Each functional takes the same structure, which r²SCAN+rVV10 in our DFT code relaxed, mostly from a learned potential's proposal. Each element's binding energies are tied to one measured line, so the functionals' agreement on their size shows little, and it's their changes between members that test them. The runs have a frozen core, and on our test molecules r²SCAN's 2p shifts of Al, Si, P and S were on average 6 to 7% larger than all-electron PySCF's, by up to 0.6 eV, and some metals' were off by as large a share or more. A small shift whose initial- and final-state parts nearly cancel can be off by a larger one. A member with unlike atoms of an element gives the sort that its note names. Unless the quantity names an element, that atom can be of another element from one member to the next, as the one that binds comes first. Outside metals each face has its own zero, its vacuum level, so a change of binding energy between faces includes that of their potentials, and spectra wouldn't show it as it stands. Members can differ in their site and coverage, and their own records have the known errors."], "members": [{"member": "bare α-Al₂O₃(0001)", "note": "2p3/2 of Al in AlMe3, bonded to 3 C, and to 3 O of the surface; counted from free AlMe3's Al bonded to 3 C; its sort is unchecked against measurements", "r²SCAN": 0.54, "HSE06": 0.52, "PBEsol": 0.31}, {"member": "bare amorphous Al₂O₃", "note": "2p3/2 of Al in AlMe3, bonded to 3 C, and to O of the surface; counted from free AlMe3's Al bonded to 3 C; its sort is unchecked against measurements", "r²SCAN": -0.33, "HSE06": -0.32, "PBEsol": -0.43}], "agreement": {"margin": 0.1, "all methods": {"on_each_member's_sign": {"agree": 2, "disagree": 0}, "on_each_pair's_order": {"agree": 1, "disagree": 0}}, "HSE06 against r²SCAN": {"on_each_member's_sign": {"agree": 2, "disagree": 0}, "on_each_pair's_order": {"agree": 1, "disagree": 0}, "mean_difference": -0.005, "mean_absolute_difference_as_percent_of_the_mean_size": 3.4, "mean_absolute_difference_in_changes_between_members_as_percent_of_their_mean_size": 3.4}, "PBEsol against r²SCAN": {"on_each_member's_sign": {"agree": 2, "disagree": 0}, "on_each_pair's_order": {"agree": 1, "disagree": 0}, "mean_difference": -0.165, "mean_absolute_difference_as_percent_of_the_mean_size": 37.9, "mean_absolute_difference_in_changes_between_members_as_percent_of_their_mean_size": 14.9}}}, {"quantity": "C 1s binding energy from the clean face's vacuum level, in eV", "methods_and_checks": ["Plane-wave PAW DFT in VASP 6.6.1, as the difference of total energies with and without a core hole, corrected on a surface for the hole's periodic images. Each functional takes the same structure, which r²SCAN+rVV10 in our DFT code relaxed, mostly from a learned potential's proposal. Each element's binding energies are tied to one measured line, so the functionals' agreement on their size shows little, and it's their changes between members that test them. The runs have a frozen core, and on our test molecules r²SCAN's 2p shifts of Al, Si, P and S were on average 6 to 7% larger than all-electron PySCF's, by up to 0.6 eV, and some metals' were off by as large a share or more. A small shift whose initial- and final-state parts nearly cancel can be off by a larger one. A member with unlike atoms of an element gives the sort that its note names. Unless the quantity names an element, that atom can be of another element from one member to the next, as the one that binds comes first. Outside metals each face has its own zero, its vacuum level, so a change of binding energy between faces includes that of their potentials, and spectra wouldn't show it as it stands. Members can differ in their site and coverage, and their own records have the known errors."], "members": [{"member": "bare α-Al₂O₃(0001)", "note": "1s of C in AlMe3, bonded to 3 H and Al, and to Al of the surface; its sort is unchecked against measurements", "r²SCAN": 289.58, "HSE06": 289.6, "PBEsol": 289.66}, {"member": "bare amorphous Al₂O₃", "note": "1s of C in AlMe3, bonded to 3 H and Al, and to Al of the surface; its sort is unchecked against measurements", "r²SCAN": 289.93, "HSE06": 289.97, "PBEsol": 289.96}], "agreement": {"margin": 0.1, "all methods": {"on_each_member's_sign": {"agree": 2, "disagree": 0}, "on_each_pair's_order": {"agree": 1, "disagree": 0}}, "HSE06 against r²SCAN": {"on_each_member's_sign": {"agree": 2, "disagree": 0}, "on_each_pair's_order": {"agree": 1, "disagree": 0}, "mean_difference": 0.03, "mean_absolute_difference_as_percent_of_the_mean_size": 0.0, "mean_absolute_difference_in_changes_between_members_as_percent_of_their_mean_size": 5.7}, "PBEsol against r²SCAN": {"on_each_member's_sign": {"agree": 2, "disagree": 0}, "on_each_pair's_order": {"agree": 1, "disagree": 0}, "mean_difference": 0.055, "mean_absolute_difference_as_percent_of_the_mean_size": 0.0, "mean_absolute_difference_in_changes_between_members_as_percent_of_their_mean_size": 14.3}}}, {"quantity": "shift from free AlMe3's C bonded to 3 H and Al, in eV", "methods_and_checks": ["Plane-wave PAW DFT in VASP 6.6.1, as the difference of total energies with and without a core hole, corrected on a surface for the hole's periodic images. Each functional takes the same structure, which r²SCAN+rVV10 in our DFT code relaxed, mostly from a learned potential's proposal. Each element's binding energies are tied to one measured line, so the functionals' agreement on their size shows little, and it's their changes between members that test them. The runs have a frozen core, and on our test molecules r²SCAN's 2p shifts of Al, Si, P and S were on average 6 to 7% larger than all-electron PySCF's, by up to 0.6 eV, and some metals' were off by as large a share or more. A small shift whose initial- and final-state parts nearly cancel can be off by a larger one. A member with unlike atoms of an element gives the sort that its note names. Unless the quantity names an element, that atom can be of another element from one member to the next, as the one that binds comes first. Outside metals each face has its own zero, its vacuum level, so a change of binding energy between faces includes that of their potentials, and spectra wouldn't show it as it stands. Members can differ in their site and coverage, and their own records have the known errors."], "members": [{"member": "bare α-Al₂O₃(0001)", "note": "1s of C in AlMe3, bonded to 3 H and Al, and to Al of the surface; counted from free AlMe3's C bonded to 3 H and Al; its sort is unchecked against measurements", "r²SCAN": 0.13, "HSE06": 0.12, "PBEsol": 0.12}, {"member": "bare amorphous Al₂O₃", "note": "1s of C in AlMe3, bonded to 3 H and Al, and to Al of the surface; counted from free AlMe3's C bonded to 3 H and Al; its sort is unchecked against measurements", "r²SCAN": 0.48, "HSE06": 0.49, "PBEsol": 0.42}], "agreement": {"margin": 0.1, "all methods": {"on_each_member's_sign": {"agree": 2, "disagree": 0}, "on_each_pair's_order": {"agree": 1, "disagree": 0}}, "HSE06 against r²SCAN": {"on_each_member's_sign": {"agree": 2, "disagree": 0}, "on_each_pair's_order": {"agree": 1, "disagree": 0}, "mean_difference": 0.0, "mean_absolute_difference_as_percent_of_the_mean_size": 3.3, "mean_absolute_difference_in_changes_between_members_as_percent_of_their_mean_size": 5.7}, "PBEsol against r²SCAN": {"on_each_member's_sign": {"agree": 2, "disagree": 0}, "on_each_pair's_order": {"agree": 1, "disagree": 0}, "mean_difference": -0.035, "mean_absolute_difference_as_percent_of_the_mean_size": 11.5, "mean_absolute_difference_in_changes_between_members_as_percent_of_their_mean_size": 14.3}}}, {"quantity": "shift from the substrate's own line, of a surface atom that the species has changed, in eV", "methods_and_checks": ["Plane-wave PAW DFT in VASP 6.6.1, as the difference of total energies with and without a core hole, corrected on a surface for the hole's periodic images. Each functional takes the same structure, which r²SCAN+rVV10 in our DFT code relaxed, mostly from a learned potential's proposal. Each element's binding energies are tied to one measured line, so the functionals' agreement on their size shows little, and it's their changes between members that test them. The runs have a frozen core, and on our test molecules r²SCAN's 2p shifts of Al, Si, P and S were on average 6 to 7% larger than all-electron PySCF's, by up to 0.6 eV, and some metals' were off by as large a share or more. A small shift whose initial- and final-state parts nearly cancel can be off by a larger one. A member with unlike atoms of an element gives the sort that its note names. Unless the quantity names an element, that atom can be of another element from one member to the next, as the one that binds comes first. Outside metals each face has its own zero, its vacuum level, so a change of binding energy between faces includes that of their potentials, and spectra wouldn't show it as it stands. Members can differ in their site and coverage, and their own records have the known errors."], "members": [{"member": "bare α-Al₂O₃(0001)", "note": "1s of surface O bonded to 3 Al, and to Al of the species; its sort is unchecked against measurements", "r²SCAN": 0.91, "HSE06": 0.92, "PBEsol": 0.88}, {"member": "bare amorphous Al₂O₃", "note": "1s of surface O bonded to 2 Al, and to Al of the species; its sort is unchecked against measurements", "r²SCAN": -0.12, "HSE06": -0.12, "PBEsol": -0.1}], "agreement": {"margin": 0.1, "all methods": {"on_each_member's_sign": {"agree": 1, "disagree": 0, "too_close_to_tell": 1}, "on_each_pair's_order": {"agree": 1, "disagree": 0}}, "HSE06 against r²SCAN": {"on_each_member's_sign": {"agree": 2, "disagree": 0}, "on_each_pair's_order": {"agree": 1, "disagree": 0}, "mean_difference": 0.005, "mean_absolute_difference_as_percent_of_the_mean_size": 1.0, "mean_absolute_difference_in_changes_between_members_as_percent_of_their_mean_size": 1.0}, "PBEsol against r²SCAN": {"on_each_member's_sign": {"agree": 1, "disagree": 0, "too_close_to_tell": 1}, "on_each_pair's_order": {"agree": 1, "disagree": 0}, "mean_difference": -0.005, "mean_absolute_difference_as_percent_of_the_mean_size": 4.9, "mean_absolute_difference_in_changes_between_members_as_percent_of_their_mean_size": 4.9}}}]}